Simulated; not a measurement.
{"formula": "Pd2Cu2Zn3", "space_group": "C2/m", "property": "optical response and colour of a metal", "method": {"name": "r²SCAN", "program": "dft", "known_error": "In our tests on 21 metals, its reflectance near 633 nm missed the measured one by 4 percentage points in the median, but by 19 to 28 in copper, TiN and AuAl₂, and in an earlier test by 38 in VN."}, "notes": ["The spectrum is that of independent particles, without local fields or spin–orbit coupling. The free electrons' damping isn't calculated, but taken as 0.1 eV. The transitions between bands are smeared by 0.1 eV, and their lifetimes, which would smooth peaks and dips, are left out.", "A reflectance is a flat surface's at normal incidence, and the colour is that of its mirror reflection in daylight. They and ε are means over polarisations. The film is free-standing and has that mean ε, and the sunlight is AM1.5G. The sphere is far smaller than the wavelength, and a value for a range is a mean over photon energy.", "r²SCAN puts the filled d bands of Cu too high, so any transitions from them begin too low, in a true metal by some tenths of an eV.", "The lowest plasmon is taken as the first energy at which ε₁ rises through zero with an ε₂ under 2, or under 5 if that zero is sharp."], "values": {"unscreened_plasma_energy_of_free_electrons_eV": 7.78, "least_unscreened_plasma_energy_over_polarisations_eV": 6.82, "polarisation_of_plasmon_and_onset": "in the direction in which the crystal conducts best", "lowest_plasmon_eV": null, "interband_onset_eV": null, "reflectance_percent": {"450 nm": 55, "550 nm": 69, "633 nm": 76, "650 nm": 76}, "permittivity_at_633_nm": {"ε1": -13, "ε2": 10}, "interband_ε2": {"0.5 eV": 39, "0.75 eV": 15, "1 eV": 14, "1.25 eV": 14, "1.5 eV": 12, "2 eV": 9.1, "3 eV": 5.7, "5 eV": 6.5}, "plasmonic_quality_−ε1/ε2_at_633_nm": 1.3, "colour_CIELAB": {"L*": 86, "a*": 1, "b*": 12, "C*": 12}, "sunlight_absorbed_by_an_opaque_piece_percent": 24, "daylight_through_a_10_nm_film_percent": 39, "width_of_hyperbolic_range_eV": 0.0, "absorption_of_a_small_sphere_in_water_um2_per_um3": {"400 to 700 nm": 30, "700 to 1350 nm": 2.9}, "mean_interband_ε2_from_800_to_2500_nm": 16}, "structure": {"cell": {"a": 7.722, "b": 3.953, "c": 6.294, "beta": 104.92}, "sites": [["Pd", "4i", 0.292, 0, 0.8525], ["Cu", "4i", 0.1377, 0, 0.4235], ["Zn", "2a", 0, 0, 0], ["Zn", "4i", 0.4215, 0, 0.2948]], "relaxed_in": "r²SCAN", "starting_structure": "a calculated one from the Alexandria database"}, "ground_state": {"method": "r²SCAN", "program": "dft", "energy_above_hull_meV_per_atom": 42, "magnetic_order": "none"}, "notes_on_the_results": {"notes": ["The free electrons' plasma energy is 7.78 eV (8.7 at 26° from a, 7.7 along b and 6.8 at 11° from c). The plasmon is given for light polarised in the direction in which the crystal conducts best. That polarisation's ε₁ first rises through zero at 3.62 eV, but with an ε₂ of 6.3 that is too damped to count as a plasmon. That polarisation has no plasmon up to 24 eV.", "Up to 8 eV, the mean ε₂ of the transitions between bands has a local peak of 7.8 at 4.2 eV. For light polarised in the direction in which the crystal conducts best, the ε₂ of the transitions between bands is already over 1 at 0.3 eV, the lowest energy that is looked at, so no onset is given.", "At 633 nm, by axis, ε is −14 + 9.7i at 18° from a, −13 + 11i along b and −13 + 10i at 33° from c. Depending on the polarisation, the reflectance runs from 70 to 84%, a contrast of 13 points by the unrounded values.", "Between 0.5 and 5 eV, a small sphere of it in water absorbs with its most prominent peak at 3.10 eV, where its cross-section for each volume is 55 μm² per μm³ and ε is −1.9 + 4.8i for the polarisation that absorbs most. By 5 eV that cross-section has risen further, to 71. The sphere's plasmon needs ε₁ near −3.5 and a small ε₂.", "From 3.99 eV to 4.49 eV, ε₁ is negative for one polarisation and positive for another, and that is the widest of several such stretches. But to count as hyperbolic it has to be larger in size than ε₂ in both, and no such range is 0.05 eV wide. Within that stretch it comes nearest at 4.21 eV, where ε is −0.63 + 7.8i along b and 0.68 + 8.1i nearly perpendicular to the ab plane."]}, "run_times": {"this_property": ["r²SCAN single point with independent-particle optics (7 atoms, 675 k-points, 97 bands, k·p interpolation between the k-points): 2.7 min on 4 vCPUs (AMD EPYC)."]}}